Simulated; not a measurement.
{"formula": "Zr2Te3Se", "space_group": "P-3m1", "property": "relaxed structure and formation energy", "method": {"name": "r²SCAN+rVV10", "program": "dft", "known_error": "On layered crystals in our tests, it missed measured formation enthalpies by 0.08 eV per atom and volumes by 1.9% on average. Its competing phases and elements may have used any of our builds. Put on one zero, their energies agreed within 0.13 meV per atom in nine of ten, but about one magnetic run in fifty ended in another state."}, "notes": ["A learned potential took the relaxation's first steps, and DFT finished it. No distortion of lower symmetry was looked for, except any that an order of spins or orbitals brings, so the crystal may be unstable against one.", "The values with spin–orbit coupling rest on a further run, with no atom moved. All the others leave it out.", "The hull is built from a list of measured and predicted phases of these elements, in the same method. Most of those were relaxed by a learned potential and then loosely by DFT, which in a few left the potential's cell as it was.", "In our tests the cohesive energies of 22 transition metals missed by 0.4 eV per atom on average, and a compound carries its elements' errors in proportion.", "The states at the Fermi level are averaged over about 0.1 eV.", "A label such as Zr1 counts that element's sites, in the structure's order.", "The formation energy is relative to ω-Zr (lower in r²SCAN+rVV10 than its usual form), trigonal Te and trigonal Se.", "Our list of phases has no other structure of this formula, so none was compared."], "values": {"formation_energy_eV_per_atom": -1.175, "energy_above_hull_meV_per_atom": 10, "cohesive_energy_eV_per_atom": 4.87, "band_gap_eV": 0.0, "states_at_fermi_level_per_eV_per_atom": 0.12, "unenhanced_sommerfeld_coefficient_mJ_per_K2_per_mol_of_atoms": 0.28, "density_g_per_cm3": 5.97, "volume_Å3_per_atom": 29.84, "magnetic_order": "none", "formation_energy_with_spin_orbit_eV_per_atom": -1.173, "band_gap_with_spin_orbit_eV": 0.0, "states_at_fermi_level_with_spin_orbit_per_eV_per_atom": 0.17, "dimensions_of_bonding": 2, "is_polar": false, "nearest_neighbours_Å": {"Zr–Se": 2.71, "Zr–Te": 2.9}, "neighbours": {"Zr1": "6 Te at 2.90 Å [ZrTe₆ octahedron, angles 85 to 95°]", "Zr2": "2 Se at 2.71 Å and 4 Te at 2.90 Å [ZrSe₂Te₄ octahedron, angles 85 to 95°]", "Te": "3 Zr at 2.90 Å", "Se": "3 Zr at 2.71 Å"}, "shortest_distances_of_other_pairs_Å": {"Zr–Zr": 3.93}, "lowest_mixture_of_other_formulas": [{"formula": "ZrTe2", "space_group": "P-3m1", "share_of_atoms": 0.75, "formation_energy_eV_per_atom": -1.057, "structure_is_from": "the Materials Project"}, {"formula": "ZrSe2", "space_group": "P-3m1", "share_of_atoms": 0.25, "formation_energy_eV_per_atom": -1.57, "structure_is_from": "the Materials Project"}], "energy_above_that_mixture_meV_per_atom": 10}, "structure": {"cell": {"a": 7.862, "c": 6.689}, "sites": [["Zr", "1a", 0, 0, 0], ["Zr", "3e", 0.5, 0, 0], ["Te", "6i", 0.1667, 0.8333, 0.2697], ["Se", "2d", "1/3", "2/3", 0.7789]], "relaxed_in": "r²SCAN+rVV10", "before_relaxation": {"source": "a calculated one from the Alexandria database", "space_group": "P-3m1", "cell": {"a": 7.847, "c": 7.035}, "sites": [["Zr", "1a", 0, 0, 0], ["Zr", "3e", 0.5, 0, 0], ["Te", "6i", 0.1664, 0.8336, 0.2615], ["Se", "2d", "1/3", "2/3", 0.7859]]}}, "notes_on_the_results": {"notes": ["Through its 6 Te, Zr1 shares edges with 6 Zr. Through its 4 Te and 2 Se, Zr2 shares edges with 6 Zr.", "The strongest bonds, judged by their lengths, form layers, and the shortest contact between those is Te–Te at 3.83 Å.", "The relaxed crystal is itself among the listed phases, one from Alexandria.", "No lower state came from starting with parallel spins.", "It has no gap, as the valence and conduction bands overlap, by at least 0.27 eV.", "With spin–orbit coupling it has no gap, as the valence and conduction bands overlap by at least 0.31 eV. Without it there is none, as they overlap by at least 0.27 eV. The two overlaps come from different k-points, so a change in them needn't all be the coupling's."]}, "run_times": {"relaxation_and_ground_state": ["The learned potential PET-MAD, first guess at the structure, which DFT may not use (12 atoms): 15 s on 4 vCPUs (AMD EPYC).", "r²SCAN+rVV10 single point, 2 runs (12 atoms): 14 s (150 k-points, light settings) and 16 s (36 k-points, spin-polarised) on 4 vCPUs (AMD EPYC).", "r²SCAN+rVV10 single point, 2 runs (12 atoms, 150 k-points, spin-polarised, light settings): 10 to 12 s each on 16 vCPUs (AMD EPYC).", "r²SCAN+rVV10 relaxation, 2 runs (12 atoms): 16 s (150 k-points, 8 steps) and 19 s (384 k-points, 4 steps) on 16 vCPUs (AMD EPYC).", "r²SCAN+rVV10 single point with band energies, 3 runs (12 atoms, 150 k-points): from 10 s (bands at 19 k-points) to 22 s (bands at 298 k-points) on 16 vCPUs (AMD EPYC), summing to 46 s.", "r²SCAN+rVV10 single point with density of states (12 atoms, 80 k-points, 640-point k-mesh for the density of states): 12 s on 16 vCPUs (AMD EPYC).", "r²SCAN+rVV10+SOC single point with density of states (12 atoms, 80 k-points, 640-point k-mesh for the density of states): 34 s on 16 vCPUs (AMD EPYC).", "r²SCAN+rVV10+SOC single point with band energies (12 atoms, 80 k-points, bands at 10 k-points): 17 s on 16 vCPUs (AMD EPYC).", "Together these used 47 vCPU-minutes."]}}